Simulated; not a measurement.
{"formula": "AuSn2GeTe4", "space_group": "P2/m", "property": "optical response and colour of a metal", "method": {"name": "r²SCAN+rVV10", "program": "dft", "known_error": "In our tests on 21 metals, its reflectance near 633 nm missed the measured one by 4 percentage points in the median, but by 19 to 28 in copper, TiN and AuAl₂, and in an earlier test by 38 in VN."}, "notes": ["The spectrum is that of independent particles, without local fields or spin–orbit coupling. The free electrons' damping isn't calculated, but taken as 0.1 eV. The transitions between bands are smeared by 0.1 eV, and their lifetimes, which would smooth peaks and dips, are left out.", "A reflectance is a flat surface's at normal incidence, and the colour is that of its mirror reflection in daylight. They and ε are means over polarisations. The film is free-standing and has that mean ε, and the sunlight is AM1.5G. The sphere is far smaller than the wavelength, and a value for a range is a mean over photon energy.", "The lowest plasmon is taken as the first energy at which ε₁ rises through zero with an ε₂ under 2, or under 5 if that zero is sharp. The strongest peak of energy loss can lie far higher. Over 8 eV ε₁ often grazes zero, so the plasmon can be many eV wide, and another zero could have counted. Its energy hasn't been tested against measurement."], "values": {"unscreened_plasma_energy_of_free_electrons_eV": 4.21, "least_unscreened_plasma_energy_over_polarisations_eV": 3.87, "polarisation_of_plasmon_and_onset": "in the direction in which the crystal conducts best", "lowest_plasmon_eV": 15.35, "interband_onset_eV": null, "reflectance_percent": {"450 nm": 72, "550 nm": 69, "633 nm": 68, "650 nm": 68}, "permittivity_at_633_nm": {"ε1": -11, "ε2": 35}, "interband_ε2": {"0.5 eV": 28, "0.75 eV": 68, "1 eV": 80, "1.25 eV": 61, "1.5 eV": 44, "2 eV": 34, "3 eV": 15, "5 eV": 3.3}, "plasmonic_quality_−ε1/ε2_at_633_nm": 0.31, "colour_CIELAB": {"L*": 86, "a*": 0, "b*": -2, "C*": 2}, "sunlight_absorbed_by_an_opaque_piece_percent": 30, "daylight_through_a_10_nm_film_percent": 12, "width_of_hyperbolic_range_eV": 0.0, "absorption_of_a_small_sphere_in_water_um2_per_um3": {"400 to 700 nm": 8.8, "700 to 1350 nm": 2.8}, "mean_interband_ε2_from_800_to_2500_nm": 61}, "structure": {"cell": {"a": 7.404, "b": 4.273, "c": 7.427, "beta": 110.09}, "sites": [["Au", "1a", 0, 0, 0], ["Sn", "1e", 0.5, 0.5, 0], ["Sn", "1g", 0.5, 0, 0.5], ["Ge", "1f", 0, 0.5, 0.5], ["Te", "2m", 0.2353, 0, 0.7434], ["Te", "2n", 0.2313, 0.5, 0.2412]], "relaxed_in": "r²SCAN+rVV10", "starting_structure": "a calculated one from the Alexandria database"}, "ground_state": {"method": "r²SCAN+rVV10", "program": "dft", "energy_above_hull_meV_per_atom": 52, "magnetic_order": "none"}, "notes_on_the_results": {"notes": ["The free electrons' plasma energy is 4.21 eV (4.7 at 31° from a, 4.0 at 51° from c and 3.9 along b). The plasmon is given for light polarised in the direction in which the crystal conducts best. That polarisation's ε₁ first rises through zero at 0.56 eV, but with an ε₂ of 48 that is too damped to count as a plasmon. The lowest zero that is sharp, or has little loss, is the plasmon at 15.35 eV.", "Up to 8 eV, the mean ε₂ of the transitions between bands has local peaks of 81 at 1.0 eV and 5.0 at 6.9 eV. For light polarised in the direction in which the crystal conducts best, the ε₂ of the transitions between bands is already over 1 at 0.3 eV, the lowest energy that is looked at, so no onset is given. A clear window, in which it stays under 1 just above the plasmon, is looked for only where the plasmon lies under 5 eV.", "The absorption of a small sphere of it in water has no strong, clear peak between 0.5 and 5 eV, but rises to 161 μm² per μm³ by 5 eV. The sphere's plasmon needs ε₁ near −3.5 and a small ε₂.", "From 0.44 eV to 0.56 eV, ε₁ is negative for one polarisation and positive for another, and that is the widest of several such stretches. But to count as hyperbolic it has to be larger in size than ε₂ in both, and no such range is 0.05 eV wide. Within that stretch it comes nearest at 0.48 eV, where ε is −24 + 50i at 32° from c and 17 + 39i along b."]}, "run_times": {"this_property": ["r²SCAN+rVV10 single point with independent-particle optics (8 atoms, 250 k-points, 125 bands, k·p interpolation between the k-points): 47 s on 16 vCPUs (AMD EPYC)."]}}